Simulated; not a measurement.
{"series": "Loss of a proton from M(III) with 1 × ethylenediaminetetraacetate, at a net charge of −1", "what_changes": "the element M", "about": "These values are gathered from the members' own records, and the series may have further members that aren't given here. A pair of members is compared in the methods that have both. The methods disagree on it if two put it in opposite orders, each by more than any stated margin, and it's otherwise too close to tell if one is within that margin. Signs are counted likewise. A percentage is null where the mean size is within the margin. Agreement between methods doesn't show that they're right.", "quantities": [{"quantity": "pKa, with 12 outer waters", "methods_and_checks": ["Single points in def2-TZVPD and SMD water, with any CCSD(T) in a local approximation (DLPNO) and near its basis limit, on B3LYP-D4's structures and vibrations of the lowest forms that a learned potential proposed, at 25 °C. Any CCSD(T) has ωB97M-V's outer waters. All methods share their arrangements, which scatter by about 6 kJ/mol a solute, so small differences between members may be chance. Against 183 pKa values of complexes and oxoacids that were measured, or follow from measured constants, ωB97M-V's values with 12 outer waters were 1.6 powers of ten off on average (26% of their mean size), with a mean error of −0.3. The other methods' average misses were: PBE0-D3(BJ) 2.2, r²SCAN-D4 2.6, CCSD(T) 2.1 (on 81). Between like-charged cases that differ only in the ion or the ligand, the 1548 changes were off by 55% of their measured mean size, and 90% of the 1221 of a power of ten or more had the right sign. Within one oxidation state, the 563 changes were off by 80% of their measured mean size, and 85% of the 362 of a power of ten or more had the right sign. The check of ωB97M-V, whose marks were 2 powers of ten, 50% and 85%, was missed. "], "members": [{"member": "Al", "note": "[Al(C₁₀H₁₂N₂O₈)]⁻ + H₂O ⇌ [Al(C₁₀H₁₂N₂O₈)(OH)]²⁻ + H⁺.", "ωB97M-V": 6.2, "PBE0-D3(BJ)": 7.1, "r²SCAN-D4": 4.7}, {"member": "Fe", "note": "[Fe(C₁₀H₁₂N₂O₈)(H₂O)]⁻ ⇌ [Fe(C₁₀H₁₂N₂O₈)(OH)]²⁻ + H⁺.", "ωB97M-V": 10.6, "PBE0-D3(BJ)": 9.6, "r²SCAN-D4": 9.1}, {"member": "Ga", "note": "[Ga(C₁₀H₁₂N₂O₈)]⁻ + H₂O ⇌ [Ga(C₁₀H₁₂N₂O₈)(OH)]²⁻ + H⁺. Its record lists a doubt.", "ωB97M-V": 5.0, "PBE0-D3(BJ)": 5.1, "r²SCAN-D4": 3.1}, {"member": "Ru", "note": "[Ru(C₁₀H₁₂N₂O₈)(H₂O)]⁻ ⇌ [Ru(C₁₀H₁₂N₂O₈)(OH)]²⁻ + H⁺. Its record lists a doubt.", "ωB97M-V": 6.1, "PBE0-D3(BJ)": 7.4, "r²SCAN-D4": 6.1}, {"member": "In", "note": "[In(C₁₀H₁₂N₂O₈)(H₂O)₂]⁻ ⇌ [In(C₁₀H₁₂N₂O₈)(OH)]²⁻ + H₂O + H⁺.", "ωB97M-V": 7.0, "PBE0-D3(BJ)": 3.6, "r²SCAN-D4": 5.3}, {"member": "Ce", "note": "[Ce(C₁₀H₁₂N₂O₈)(H₂O)₂]⁻ ⇌ [Ce(C₁₀H₁₂N₂O₈)(OH)]²⁻ + H₂O + H⁺.", "ωB97M-V": 13.3, "PBE0-D3(BJ)": 9.4, "r²SCAN-D4": 9.6}], "agreement": {"margin": 0.5, "all methods": {"on_each_member's_sign": {"agree": 6, "disagree": 0}, "on_each_pair's_order": {"agree": 10, "disagree": 3, "too_close_to_tell": 2}}, "PBE0-D3(BJ) against ωB97M-V": {"on_each_member's_sign": {"agree": 6, "disagree": 0}, "on_each_pair's_order": {"agree": 10, "disagree": 3, "too_close_to_tell": 2}, "mean_difference": -1.0, "mean_absolute_difference_as_percent_of_the_mean_size": 22.0, "mean_absolute_difference_in_changes_between_members_as_percent_of_their_mean_size": 71.7}, "r²SCAN-D4 against ωB97M-V": {"on_each_member's_sign": {"agree": 6, "disagree": 0}, "on_each_pair's_order": {"agree": 12, "disagree": 1, "too_close_to_tell": 2}, "mean_difference": -1.72, "mean_absolute_difference_as_percent_of_the_mean_size": 21.4, "mean_absolute_difference_in_changes_between_members_as_percent_of_their_mean_size": 35.7}}}, {"quantity": "pKa, with no outer waters", "methods_and_checks": ["Single points in def2-TZVPD and SMD water, with any CCSD(T) in a local approximation (DLPNO) and near its basis limit, on B3LYP-D4's structures and vibrations of the lowest forms that a learned potential proposed, at 25 °C. Each species' form was chosen by ωB97M-V, allowing for outer waters, and so needn't be its lowest without them, or in another method. Against 184 pKa values of complexes and oxoacids that were measured, or follow from measured constants, ωB97M-V's values with no outer waters were 3.7 powers of ten off on average (61% of their mean size), with a mean error of −1.6. The other methods' average misses were: PBE0-D3(BJ) 3.7, r²SCAN-D4 3.6, LC-ωPBE-D3(BJ) 3.8, CCSD(T) 4.3 (on 98). Between like-charged cases that differ only in the ion or the ligand, the 1583 changes were off by 91% of their measured mean size, and 87% of the 1256 of a power of ten or more had the right sign. Within one oxidation state, the 564 changes were off by 118% of their measured mean size, and 85% of the 363 of a power of ten or more had the right sign. The check of ωB97M-V, whose marks were 2 powers of ten, 50% and 85%, was missed. "], "members": [{"member": "Al", "note": "[Al(C₁₀H₁₂N₂O₈)]⁻ + H₂O ⇌ [Al(C₁₀H₁₂N₂O₈)(OH)]²⁻ + H⁺.", "ωB97M-V": 11.4, "PBE0-D3(BJ)": 14.5, "r²SCAN-D4": 12.6, "LC-ωPBE-D3(BJ)": 15.0}, {"member": "Fe", "note": "[Fe(C₁₀H₁₂N₂O₈)(H₂O)]⁻ ⇌ [Fe(C₁₀H₁₂N₂O₈)(OH)]²⁻ + H⁺.", "ωB97M-V": 11.2, "PBE0-D3(BJ)": 14.2, "r²SCAN-D4": 12.8, "LC-ωPBE-D3(BJ)": 14.2}, {"member": "Ga", "note": "[Ga(C₁₀H₁₂N₂O₈)]⁻ + H₂O ⇌ [Ga(C₁₀H₁₂N₂O₈)(OH)]²⁻ + H⁺. Its record lists a doubt.", "ωB97M-V": 10.9, "PBE0-D3(BJ)": 14.0, "r²SCAN-D4": 12.2, "LC-ωPBE-D3(BJ)": 14.5}, {"member": "Ru", "note": "[Ru(C₁₀H₁₂N₂O₈)(H₂O)]⁻ ⇌ [Ru(C₁₀H₁₂N₂O₈)(OH)]²⁻ + H⁺. Its record lists a doubt.", "ωB97M-V": 8.7, "PBE0-D3(BJ)": 12.6, "r²SCAN-D4": 10.8, "LC-ωPBE-D3(BJ)": 11.9}, {"member": "In", "note": "[In(C₁₀H₁₂N₂O₈)(H₂O)₂]⁻ ⇌ [In(C₁₀H₁₂N₂O₈)(OH)]²⁻ + H₂O + H⁺.", "ωB97M-V": 6.4, "PBE0-D3(BJ)": 7.8, "r²SCAN-D4": 7.6, "LC-ωPBE-D3(BJ)": 7.9}, {"member": "Ce", "note": "[Ce(C₁₀H₁₂N₂O₈)(H₂O)₂]⁻ ⇌ [Ce(C₁₀H₁₂N₂O₈)(OH)]²⁻ + H₂O + H⁺.", "ωB97M-V": 12.1, "PBE0-D3(BJ)": 13.7, "r²SCAN-D4": 12.9, "LC-ωPBE-D3(BJ)": 14.0}], "agreement": {"margin": 0.5, "all methods": {"on_each_member's_sign": {"agree": 6, "disagree": 0}, "on_each_pair's_order": {"agree": 9, "disagree": 1, "too_close_to_tell": 5}}, "PBE0-D3(BJ) against ωB97M-V": {"on_each_member's_sign": {"agree": 6, "disagree": 0}, "on_each_pair's_order": {"agree": 9, "disagree": 1, "too_close_to_tell": 5}, "mean_difference": 2.68, "mean_absolute_difference_as_percent_of_the_mean_size": 26.5, "mean_absolute_difference_in_changes_between_members_as_percent_of_their_mean_size": 46.3}, "r²SCAN-D4 against ωB97M-V": {"on_each_member's_sign": {"agree": 6, "disagree": 0}, "on_each_pair's_order": {"agree": 10, "disagree": 0, "too_close_to_tell": 5}, "mean_difference": 1.37, "mean_absolute_difference_as_percent_of_the_mean_size": 13.5, "mean_absolute_difference_in_changes_between_members_as_percent_of_their_mean_size": 21.1}, "LC-ωPBE-D3(BJ) against ωB97M-V": {"on_each_member's_sign": {"agree": 6, "disagree": 0}, "on_each_pair's_order": {"agree": 9, "disagree": 1, "too_close_to_tell": 5}, "mean_difference": 2.8, "mean_absolute_difference_as_percent_of_the_mean_size": 27.7, "mean_absolute_difference_in_changes_between_members_as_percent_of_their_mean_size": 42.8}}}]}